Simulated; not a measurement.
{"formula": "K2Bi(IO3)5", "space_group": "Aem2", "property": "spin–orbit splittings at the band edges", "method": {"name": "r²SCAN with spin–orbit coupling", "program": "dft", "known_error": "In our tests on 11 semiconductors with no atom heavier than tellurium, r²SCAN's split-off energies were typically 5% under the measured ones (in Carrier and Wei, arXiv:cond-mat/0403409), while its gaps are usually too narrow, and its spin splittings have had only one test against measurement (Sakano et al., arXiv:1205.3005)."}, "notes": ["The bands, and so the gap, were made self-consistent with spin–orbit coupling, with no atom moved.", "Coordinates of k are in the reciprocal axes of the conventional cell.", "The remaining notes are on the crystal's structure and ground state.", "With spin–orbit coupling a gap in r²SCAN is usually too narrow, so it needn't be nearer the real one than the gap without."], "caution": "The crystal's structure or ground state is in some doubt; see the notes after the results.", "structure": {"cell": {"a": 8.233, "b": 23.176, "c": 8.225}, "sites": [["K", "4a", 0, 0, 0], ["K", "4c", 0.4916, 0.25, 0.0097], ["Bi", "4b", 0.5, 0, 0.4302], ["I", "4c", 0.0498, 0.25, 0.4769], ["I", "8d", 0.2432, 0.1361, 0.7809], ["I", "8d", 0.2654, 0.1055, 0.2683], ["O", "4c", 0.0968, 0.25, 0.6948], ["O", "8d", 0.0624, 0.0778, 0.2456], ["O", "8d", 0.1883, 0.192, 0.4229], ["O", "8d", 0.197, 0.1679, 0.9778], ["O", "8d", 0.286, 0.0634, 0.8538], ["O", "8d", 0.3039, 0.0794, 0.4761], ["O", "8d", 0.381, 0.0423, 0.1875], ["O", "8d", 0.4451, 0.166, 0.7566]], "relaxed_in": "r²SCAN", "starting_structure": "a measured one from the Crystallography Open Database"}, "values": {"r²SCAN_gap_without_the_coupling_eV": 3.45, "r²SCAN_gap_with_the_coupling_eV": 3.11, "valence_top_at": "Γ", "conduction_bottom_at": "near k = (0, 0.5, 0)", "valence_spin_splitting_meV": 0, "valence_spin_splitting_coefficient_α_eV_Å": "under 0.05", "conduction_spin_splitting_meV": 60, "conduction_spin_splitting_coefficient_α_eV_Å": 0.32}, "ground_state": {"method": "r²SCAN", "program": "dft", "energy_above_hull_meV_per_atom": 0, "magnetic_order": "none"}, "notes_on_the_results": {"notes": ["Without the coupling, neither edge is a threefold level that lies clear of the other bands, so no split-off energy is given.", "Spins at the valence edge: the band's two branches lie within 1 meV of each other. Near Γ they have no splitting that is linear in k, or one with a coefficient under 0.05 eV Å. The fit gives about 0.024, which is too small to be resolved here.", "Spins at the conduction edge: the band's two branches lie 60 meV apart. The edge lies 0.136 Å⁻¹ from Γ, where time reversal makes them meet, and 18 meV lower than the band there. Near Γ they part by 2αk, with a linear coefficient α of 0.32 eV Å along [0 1 0], 0.12 along [1 0 0], and next to nothing at right angles to both. The spins keep mostly to one axis, along [1 0 0]. Their component along it makes up 100% of their squared length, with each direction of k weighted by its splitting squared. But the spin–orbit field that splits the branches keeps less to one axis than the spins do, since they follow it more fully along some axes than along others. The field's share, which is the largest α² over the sum of α² along α's three principal axes, is 88%, and counts as the overall share. Rashba's pattern makes up 53% of the spins' squared length, with the same weights.", "The remaining notes are on the crystal's structure and ground state.", "The ground state's band edges weren't searched for again with spin–orbit coupling, so its gap with that may be too wide.", "Without spin–orbit coupling, a wide gap in r²SCAN of an oxide of Bi is typically within about 10% of the measured edge of absorption."]}, "run_times": {"this_property": ["r²SCAN+SOC single point with band energies (46 atoms, 15 k-points, with a search for the band edges over many further k-points): 6.0 min on 16 vCPUs (AMD EPYC)."]}}